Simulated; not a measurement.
{"molecule": "RuO3F", "what": "The cross section and rate for the ionisation of fluorotrioxoruthenium by electrons, with its polarisability, in the gas", "formula": "FO3Ru", "about": "Each species is calculated as one molecule in vacuum, in its lowest form found. Molecules are chosen to fill series, and some have never been made.", "series": ["The ions of MO3F, in the gas", "The ions of RuOₙF, in the gas", "The ions of RuO3Fₙ, in the gas"], "method": {"structure": "The lowest form found of the neutral, a doublet, from starts that the learned potential OrbMol-v2 proposed. It was relaxed in ωB97X-D3(BJ), in PySCF.", "cross_section": "The binary-encounter-Bethe (BEB) model of Kim and Rudd (Phys. Rev. A 50, 3954), a formula with no fitted constant, on the binding and kinetic energies of Hartree–Fock orbitals from PySCF 2.15.1. Those are in def2-TZVP. The level with the largest share (49%) of the orbital that ωB97X-D3(BJ)'s ion lacks is moved to ωB97M-V's vertical ionisation energy, as is any that lies above that, and the others keep Hartree–Fock's energies, which are often too deep. The rates depend strongly on those levels, so they're rougher than the peak. It's the total over all the ions that a collision gives, but leaves out excitation followed by autoionisation. Orbitals of like energies are listed together. Atoms beyond Ne have that basis uncontracted, and SBKJC core potentials, after Huo and Kim (Chem. Phys. Lett. 319, 576). Ionisation from those cores is left out.", "on_G₀W₀'s_levels": "The same sum, on ωB97X-D3(BJ)'s orbitals in that basis, with their binding energies from PySCF's G₀W₀ (density-fitted, by analytic continuation), and with no level moved. Each estimates a band of the photoelectron spectrum, without spin–orbit coupling, though beyond about 20 eV a real band often breaks up into satellites. Levels that DFT puts deeper than 40 eV only keep DFT's energies, and are marked so. A level's make-up is Löwdin's, in the free atoms' orbitals. Each spin has levels of its own, which only roughly stand for the ion's multiplets.", "dipole_and_polarisability": "ωB97M-V without its VV10 term, in PySCF, with all electrons in x2c-TZVPPall and diffuse functions. The polarisability is the electronic part alone, from the dipole in small static fields."}, "checks_against_measurements": ["On 1 measured peak cross section of a transition metal's compound, BEB on Hartree–Fock's levels is off by 0.30 Å² (2.0%), but that is too few to judge. BEB on G₀W₀'s levels is off by 9.7%.", "The rates, and the cross sections away from the peak, aren't checked.", "On 23 measured first photoelectron bands of transition metals' compounds (mostly closed shells), G₀W₀ is off by a mean of 0.25 eV (2.6%) and at most 0.7 eV, which passes the limit of 5% that was set beforehand. Their deeper levels aren't checked.", "On 16 measured polarisabilities (of hydrides, halides, three metallocenes and OsO4), ωB97M-V is off by a mean of 0.31 Å³ (3.6%), which passes the limit of 6% that was set beforehand, as do its trends. It had no case like this one, so this counts as unchecked."], "doubts": ["Some of these results are doubtful; see the notes after them."], "vertical_ionisation_energy_eV": {"ωB97M-V": 10.99, "PBE0-D3(BJ)": 10.82, "r²SCAN-D4": 10.3, "B2GP-PLYP-D3(BJ)": 9.21, "CCSD(T)": 10.12}, "Hartree–Fock_orbitals_[binding_eV,kinetic_eV,electrons]": [[12.4, 71.1, 1], [13.4, 77.6, 2, "moved to the ionisation energy"], [14.5, 75.2, 1], [14.6, 62.3, 1], [16.0, 69.5, 2], [16.3, 76.6, 2], [16.9, 67.6, 1], [17.0, 76.8, 3], [17.4, 76.6, 1], [17.9, 75.6, 1], [19.1, 65.8, 2], [19.7, 67.4, 3], [20.4, 69.9, 1], [20.5, 64.3, 2], [20.9, 62.6, 1], [21.8, 64.2, 1], [33.6, 80.4, 1], [35.0, 81.6, 2], [38.4, 86.3, 3], [41.7, 105.9, 2], [64.8, 59.8, 2], [65.5, 59.5, 1], [68.2, 60.0, 3], [92.7, 37.5, 1], [95.4, 37.4, 1], [562.8, 794.6, 6], [714.5, 1013.4, 2]], "BEB_cross_section_Å²": {"12 eV": 0.0578, "15 eV": 0.314, "20 eV": 1.25, "30 eV": 3.74, "50 eV": 6.45, "70 eV": 7.58, "100 eV": 8.11, "200 eV": 7.41, "500 eV": 4.88, "1000 eV": 3.1}, "its_peak": {"eV": 111, "Å²": 8.14}, "BEB_rate_coefficient_for_Maxwellian_electrons_m³_per_s": {"kT = 2 eV": {"value": 5.1e-17, "with_the_methods'_highest_and_lowest_ionisation_energies": [5.1e-17, 1.2e-16]}, "kT = 3 eV": {"value": 5.6e-16, "with_the_methods'_highest_and_lowest_ionisation_energies": [5.6e-16, 9.4e-16]}, "kT = 5 eV": {"value": 5.1e-15, "with_the_methods'_highest_and_lowest_ionisation_energies": [5.1e-15, 6.6e-15]}, "kT = 10 eV": {"value": 3.6e-14, "with_the_methods'_highest_and_lowest_ionisation_energies": [3.6e-14, 4.1e-14]}}, "on_G₀W₀'s_levels": {"G₀W₀_levels_[binding_eV,kinetic_eV,electrons,make-up]": [[10.7, 85.7, 1, "54% O 2p, 37% Ru 4d"], [12.6, 67.8, 2, "88% O 2p"], [13.1, 68.2, 2, "96% O 2p"], [13.4, 66.7, 3, "94% O 2p"], [14.1, 68.1, 1, "94% O 2p"], [14.7, 80.3, 2, "64% F 2p, 30% O 2p"], [14.9, 82.2, 2, "72% F 2p, 24% O 2p"], [15.0, 73.3, 2, "49% O 2p, 43% F 2p"], [16.8, 66.1, 1, "45% Ru 4d, 29% F 2p"], [17.4, 68.7, 4, "41% Ru 4d, 32% O 2p"], [17.5, 62.6, 2, "47% Ru 4d, 46% O 2p"], [17.8, 67.9, 3, "45% Ru 4d, 32% O 2p"], [29.4, 82.9, 1, "83% O 2s"], [30.5, 84.7, 5, "83% O 2s"], [36.4, 107.6, 2, "93% F 2s"], [59.8, 60.4, 5, "97% Ru 4p", "DFT's"], [60.5, 60.0, 1, "95% Ru 4p", "DFT's"], [83.3, 37.7, 2, "96% Ru 4s", "DFT's"], [525.8, 793.9, 6, "100% O 1s", "DFT's"], [674.4, 1012.9, 2, "100% F 1s", "DFT's"]], "BEB_cross_section_Å²": {"12 eV": 0.0363, "15 eV": 0.449, "20 eV": 2.13, "30 eV": 5.12, "50 eV": 8.22, "70 eV": 9.4, "100 eV": 9.86, "200 eV": 8.79, "500 eV": 5.68, "1000 eV": 3.58}, "its_peak": {"eV": 103, "Å²": 9.87}, "BEB_rate_coefficient_for_Maxwellian_electrons_m³_per_s": {"kT = 2 eV": 7e-17, "kT = 3 eV": 8.4e-16, "kT = 5 eV": 7.5e-15, "kT = 10 eV": 5e-14}, "agreement": "Its first level, at 10.72 eV, is 2% below ωB97M-V's vertical ionisation energy. Its peak is 21% above that on Hartree–Fock's levels, and its rate at kT = 3 eV is 49% above theirs."}, "in_ωB97M-V": {"dipole_moment_D": 0.91, "mean_polarisability_Å³": 7.03}, "atoms_in_ωB97X-D3(BJ)_Å": "Ru 0.000 0.000 0.000; O 0.508 -1.294 -0.963; O 0.827 1.351 -0.462; O 0.007 -0.488 1.576; F -1.736 0.117 -0.595", "notes_on_the_results": {"doubts": ["ωB97M-V is 0.88 eV from CCSD(T) for the vertical ionisation energy, so the main value is unsure.", "CCSD(T) is unsure, since its triples move it by 0.94 eV for the vertical ionisation energy.", "The double hybrid lies 1.10 eV outside the other functionals' range for the vertical ionisation energy. Either side may be wrong, as where one determinant describes a species badly."]}, "run_times": ["ωB97X-D3(BJ) relaxations of a neutral species, with its vibrations, and its single points in four functionals and with spin–orbit coupling, and its ions at that structure, its Hartree–Fock orbitals and its dipole in small fields, in PySCF (5 atoms): 865 s on 4 vCPUs (AMD EPYC).", "ωB97X-D3(BJ) single points of a neutral and its cation, with the neutral's Hartree–Fock orbitals and G0W0 levels, in PySCF (5 atoms): 64 s on 4 vCPUs (Intel Xeon)."]}